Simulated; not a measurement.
{"formula": "Li2FeF6", "space_group": "P4_2/mnm", "property": "effective masses", "method": {"name": "r²SCAN+U without spin–orbit coupling or phonons, as the bare bands' conductivity masses, averaged over each edge's carriers at 300 K", "program": "The DFT code and BoltzTraP2 26.3.1"}, "notes": ["A carrier's mass is the harmonic mean over directions.", "The distance to the next band is the least at one k-point, among the states within 0.1 eV of the edge.", "The masses are averaged over magnetic domains.", "The moments are held in their order, which a real crystal may have lost at 300 K. Another order, even of nearly the same energy, can halve or double a heavy mass.", "Values are capped at 50 mₑ. A heavier mass is only rough, and the interpolation's noise can make it far too light.", "These masses can depend strongly on the U, and with the same U two codes differed by a quarter in one of our tests. Real carriers in such a crystal may hop as small polarons, which are left out.", "The remaining notes are on the crystal's structure and ground state.", "In our tests on five chlorides and bromides, the gap in r²SCAN with a U was up to 1.5 eV too narrow. We have tested no fluoride, whose gap may be several eV too narrow.", "r²SCAN+U can choose the wrong magnetic order, or give one to a crystal that really has none."], "caution": "Some of these results are doubtful; see the notes after them.", "structure": {"cell": {"a": 4.67, "c": 8.618}, "sites": [["Li", "4e", 0, 0, 0.3467], ["Fe", "2a", 0, 0, 0], ["F", "4f", 0.2933, 0.2933, 0], ["F", "8j", 0.3146, 0.3146, 0.347]], "relaxed_in": "r²SCAN+U (U = 2.5 eV on Fe)", "starting_structure": "a calculated one from the Materials Project"}, "values": {"electron_mass_mₑ": "over 50", "electron_masses_by_direction_mₑ": {"in the ab plane": "over 50", "along c": 22}, "electron_density_of_states_mass_mₑ": 35, "effective_density_of_conduction_states_at_300_K_per_cm3": 5.3e+21, "distance_to_the_next_conduction_band_of_its_spin_eV": 0.0, "hole_mass_mₑ": 24, "hole_masses_by_direction_mₑ": {"in the ab plane": 18, "along c": "over 50"}, "hole_density_of_states_mass_mₑ": 17, "effective_density_of_valence_states_at_300_K_per_cm3": 1.8e+21, "distance_to_the_next_valence_band_of_its_spin_eV": 0.0}, "ground_state": {"method": "r²SCAN+U", "program": "dft", "energy_above_hull_meV_per_atom": 0, "magnetic_order": "antiferromagnetic"}, "notes_on_the_results": {"notes": ["Electrons: 3100 mₑ in the ab plane and 22.1 along c, with a harmonic mean of 65. Their density-of-states mass, with all bands and valleys, is 35.3 mₑ. Two bands of one spin meet at the edge, to within 5 meV.", "Holes: 17.9 mₑ in the ab plane and 91 along c, with a harmonic mean of 24.4. Their density-of-states mass, with all bands and valleys, is 17.1 mₑ. At the edge's own wavevector, the next band of its spin lies 0.05 eV lower. Among the states within 0.1 eV of the edge, that vertical distance falls to zero.", "The gap of these bands, 0.87 eV, is well under HSE06's, 2.42, but HSE06 can overstate the gaps of such compounds, so either may be the nearer.", "The magnetic cell is twice as large as the crystal's primitive cell. That folds the bands, so the next band can be the same one, brought from another wavevector."], "on_the_method": {"known_error": "We have no test on magnets or on bands as narrow as its electrons' and holes', whose masses depend strongly on the functional and the U, and whose real carriers often hop as small polarons."}}, "run_times": {"this_property": ["r²SCAN+U single point with band energies, 4 runs (36 atoms, 96 k-points, spin-polarised): from 31 s (bands at 39 k-points) to 4.2 min (bands at 320 k-points) on 16 vCPUs, summing to 7.6 min.", "BoltzTraP2, band interpolation and Boltzmann transport (36 atoms, 8 bands, 103 irreducible k-points): 3 s on 4 vCPUs (AMD EPYC).", "Together these used 2.0 vCPU-hours."]}}